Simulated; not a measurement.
{"series": "The ions of TaMe₃₋ₙClₙ, in the gas", "what_changes": "the number of Me ligands that Cl replaces, n", "about": "These values are gathered from the members' own records, and the series may have further members that aren't given here. A pair of members is compared in the methods that have both. The methods disagree on it if two put it in opposite orders, each by more than any stated margin, and it's otherwise too close to tell if one is within that margin. Signs are counted likewise. A percentage is null where the mean size is within the margin. Agreement between methods doesn't show that they're right.", "quantities": [{"quantity": "the vertical ionisation energy, in eV", "methods_and_checks": ["Single points in PySCF, in a triple-zeta basis with diffuse functions (quadruple zeta for CCSD(T)), on ωB97X-D3(BJ) structures, with a shared spin–orbit shift and, unless the value is vertical, zero-point energy. A member may never have been made. The check that follows covers only the members that are marked as within it. On 24 measured vertical ionisation energies of transition metals' compounds (d⁰ and d¹⁰ halides and oxides, metallocenes and two carbonyls), ωB97M-V is off by a mean of 0.22 eV (2.3%), which passes the limit of 5% that was set beforehand, as do its trends."], "members": [{"member": "TaMe3", "note": "The triplet of TaMe3 lies too close to its singlet to be sure of its spin. In ωB97M-V, TaMe3 is a mixture of spins (⟨S²⟩ is 0.27, against 0.00 for a pure singlet), and no energy is corrected for that.", "ωB97M-V": 6.45, "PBE0-D3(BJ)": 6.31, "r²SCAN-D4": 6.32, "B2GP-PLYP-D3(BJ)": 6.35, "CCSD(T)": 6.48}, {"member": "TaMeCl2", "note": "The methods disagree on the spin of TaMeCl2: the singlet is lower in ωB97M-V, by up to 0.02 eV. The relaxed TaMeCl2 is taken as the triplet in every method.", "ωB97M-V": 7.5, "PBE0-D3(BJ)": 7.48, "r²SCAN-D4": 7.4, "B2GP-PLYP-D3(BJ)": 7.39, "CCSD(T)": 7.47}, {"member": "TaCl3", "note": "The methods disagree on the spin of TaCl3: the triplet is lower in PBE0-D3(BJ), by up to 0.03 eV. The relaxed TaCl3 is taken as the singlet in every method. In ωB97M-V, TaCl3 is a mixture of spins (⟨S²⟩ is 0.43, against 0.00 for a pure singlet), and no energy is corrected for that.", "ωB97M-V": 7.82, "PBE0-D3(BJ)": 7.65, "r²SCAN-D4": 7.6, "B2GP-PLYP-D3(BJ)": 7.61, "CCSD(T)": 7.68}], "agreement": {"margin": 0.05, "all methods": {"on_each_member's_sign": {"agree": 3, "disagree": 0}, "on_each_pair's_order": {"agree": 3, "disagree": 0}}, "PBE0-D3(BJ) against ωB97M-V": {"on_each_member's_sign": {"agree": 3, "disagree": 0}, "on_each_pair's_order": {"agree": 3, "disagree": 0}, "mean_difference": -0.11, "mean_absolute_difference_as_percent_of_the_mean_size": 1.5, "mean_absolute_difference_in_changes_between_members_as_percent_of_their_mean_size": 10.9}, "r²SCAN-D4 against ωB97M-V": {"on_each_member's_sign": {"agree": 3, "disagree": 0}, "on_each_pair's_order": {"agree": 3, "disagree": 0}, "mean_difference": -0.15, "mean_absolute_difference_as_percent_of_the_mean_size": 2.1, "mean_absolute_difference_in_changes_between_members_as_percent_of_their_mean_size": 8.8}, "B2GP-PLYP-D3(BJ) against ωB97M-V": {"on_each_member's_sign": {"agree": 3, "disagree": 0}, "on_each_pair's_order": {"agree": 3, "disagree": 0}, "mean_difference": -0.14, "mean_absolute_difference_as_percent_of_the_mean_size": 1.9, "mean_absolute_difference_in_changes_between_members_as_percent_of_their_mean_size": 8.0}, "CCSD(T) against ωB97M-V": {"on_each_member's_sign": {"agree": 3, "disagree": 0}, "on_each_pair's_order": {"agree": 3, "disagree": 0}, "mean_difference": -0.0467, "mean_absolute_difference_as_percent_of_the_mean_size": 0.9, "mean_absolute_difference_in_changes_between_members_as_percent_of_their_mean_size": 12.4}}}, {"quantity": "the adiabatic ionisation energy, in eV", "methods_and_checks": ["Single points in PySCF, in a triple-zeta basis with diffuse functions (quadruple zeta for CCSD(T)), on ωB97X-D3(BJ) structures, with a shared spin–orbit shift and, unless the value is vertical, zero-point energy. A member may never have been made. Each ion has the lowest form that any start reached. Other isomers weren't searched for, and may lie lower. The check that follows covers only the members that are marked as within it. On 23 measured adiabatic ionisation energies of transition metals' compounds (small oxides, carbonyls, Cp compounds and three monofluorides), ωB97M-V is off by a mean of 0.22 eV (2.9%), which passes the limit of 5% that was set beforehand, as do its trends."], "members": [{"member": "TaMe3", "note": "The triplet of TaMe3 lies too close to its singlet to be sure of its spin. In ωB97M-V, TaMe3 is a mixture of spins (⟨S²⟩ is 0.27, against 0.00 for a pure singlet), and no energy is corrected for that.", "ωB97M-V": 6.21, "PBE0-D3(BJ)": 6.06, "r²SCAN-D4": 6.05, "B2GP-PLYP-D3(BJ)": 6.12, "CCSD(T)": 6.28}, {"member": "TaMeCl2", "note": "The methods disagree on the spin of TaMeCl2: the singlet is lower in ωB97M-V, by up to 0.02 eV. The relaxed TaMeCl2 is taken as the triplet in every method.", "ωB97M-V": 7.15, "PBE0-D3(BJ)": 7.1, "r²SCAN-D4": 7.02, "B2GP-PLYP-D3(BJ)": 7.06, "CCSD(T)": 7.17}, {"member": "TaCl3", "note": "The methods disagree on the spin of TaCl3: the triplet is lower in PBE0-D3(BJ), by up to 0.03 eV. The relaxed TaCl3 is taken as the singlet in every method. In ωB97M-V, TaCl3 is a mixture of spins (⟨S²⟩ is 0.43, against 0.00 for a pure singlet), and no energy is corrected for that.", "ωB97M-V": 7.69, "PBE0-D3(BJ)": 7.52, "r²SCAN-D4": 7.49, "B2GP-PLYP-D3(BJ)": 7.5, "CCSD(T)": 7.59}], "agreement": {"margin": 0.05, "all methods": {"on_each_member's_sign": {"agree": 3, "disagree": 0}, "on_each_pair's_order": {"agree": 3, "disagree": 0}}, "PBE0-D3(BJ) against ωB97M-V": {"on_each_member's_sign": {"agree": 3, "disagree": 0}, "on_each_pair's_order": {"agree": 3, "disagree": 0}, "mean_difference": -0.123, "mean_absolute_difference_as_percent_of_the_mean_size": 1.8, "mean_absolute_difference_in_changes_between_members_as_percent_of_their_mean_size": 8.1}, "r²SCAN-D4 against ωB97M-V": {"on_each_member's_sign": {"agree": 3, "disagree": 0}, "on_each_pair's_order": {"agree": 3, "disagree": 0}, "mean_difference": -0.163, "mean_absolute_difference_as_percent_of_the_mean_size": 2.3, "mean_absolute_difference_in_changes_between_members_as_percent_of_their_mean_size": 4.7}, "B2GP-PLYP-D3(BJ) against ωB97M-V": {"on_each_member's_sign": {"agree": 3, "disagree": 0}, "on_each_pair's_order": {"agree": 3, "disagree": 0}, "mean_difference": -0.123, "mean_absolute_difference_as_percent_of_the_mean_size": 1.8, "mean_absolute_difference_in_changes_between_members_as_percent_of_their_mean_size": 6.8}, "CCSD(T) against ωB97M-V": {"on_each_member's_sign": {"agree": 3, "disagree": 0}, "on_each_pair's_order": {"agree": 3, "disagree": 0}, "mean_difference": -0.00333, "mean_absolute_difference_as_percent_of_the_mean_size": 0.9, "mean_absolute_difference_in_changes_between_members_as_percent_of_their_mean_size": 11.5}}}, {"quantity": "the adiabatic electron affinity, in eV", "methods_and_checks": ["Single points in PySCF, in a triple-zeta basis with diffuse functions (quadruple zeta for CCSD(T)), on ωB97X-D3(BJ) structures, with a shared spin–orbit shift and, unless the value is vertical, zero-point energy. A member may never have been made. Each ion has the lowest form that any start reached. Other isomers weren't searched for, and may lie lower. The check that follows covers only the members that are marked as within it. On 36 measured adiabatic electron affinities of transition metals' compounds (mostly oxides and carbonyls, with only two halides), ωB97M-V is off by a mean of 0.20 eV (9.8%), which passes the limit of 12% that was set beforehand, as do its trends."], "members": [{"member": "TaMe3", "note": "The methods disagree on the spin of TaMe3⁻: the quartet is lower in PBE0-D3(BJ) and r²SCAN-D4, by up to 0.04 eV. The relaxed TaMe3⁻ is taken as the doublet in every method. The triplet of TaMe3 lies too close to its singlet to be sure of its spin. Its own record has more doubts.", "ωB97M-V": 0.22, "PBE0-D3(BJ)": 0.24, "r²SCAN-D4": 0.2, "B2GP-PLYP-D3(BJ)": 0.2, "CCSD(T)": 0.45}, {"member": "TaMeCl2", "note": "The methods disagree on the spin of TaMeCl2: the singlet is lower in ωB97M-V, by up to 0.02 eV. The relaxed TaMeCl2 is taken as the triplet in every method. The methods disagree on the spin of TaMeCl2⁻: the quartet is lower in PBE0-D3(BJ) and r²SCAN-D4, by up to 0.12 eV. The relaxed TaMeCl2⁻ is taken as the doublet in every method.", "ωB97M-V": 1.14, "PBE0-D3(BJ)": 0.97, "r²SCAN-D4": 0.99, "B2GP-PLYP-D3(BJ)": 1.12, "CCSD(T)": 1.21}, {"member": "TaCl3", "note": "The methods disagree on the spin of TaCl3: the triplet is lower in PBE0-D3(BJ), by up to 0.03 eV. The relaxed TaCl3 is taken as the singlet in every method. In ωB97M-V, TaCl3 is a mixture of spins (⟨S²⟩ is 0.43, against 0.00 for a pure singlet), and no energy is corrected for that. Its own record has more doubts.", "ωB97M-V": 1.27, "PBE0-D3(BJ)": 1.42, "r²SCAN-D4": 1.28, "B2GP-PLYP-D3(BJ)": 1.24, "CCSD(T)": 1.3}], "agreement": {"margin": 0.05, "all methods": {"on_each_member's_sign": {"agree": 3, "disagree": 0}, "on_each_pair's_order": {"agree": 3, "disagree": 0}}, "PBE0-D3(BJ) against ωB97M-V": {"on_each_member's_sign": {"agree": 3, "disagree": 0}, "on_each_pair's_order": {"agree": 3, "disagree": 0}, "mean_difference": 0.0, "mean_absolute_difference_as_percent_of_the_mean_size": 12.9, "mean_absolute_difference_in_changes_between_members_as_percent_of_their_mean_size": 30.5}, "r²SCAN-D4 against ωB97M-V": {"on_each_member's_sign": {"agree": 3, "disagree": 0}, "on_each_pair's_order": {"agree": 3, "disagree": 0}, "mean_difference": -0.0533, "mean_absolute_difference_as_percent_of_the_mean_size": 6.8, "mean_absolute_difference_in_changes_between_members_as_percent_of_their_mean_size": 15.2}, "B2GP-PLYP-D3(BJ) against ωB97M-V": {"on_each_member's_sign": {"agree": 3, "disagree": 0}, "on_each_pair's_order": {"agree": 3, "disagree": 0}, "mean_difference": -0.0233, "mean_absolute_difference_as_percent_of_the_mean_size": 2.7, "mean_absolute_difference_in_changes_between_members_as_percent_of_their_mean_size": 1.0}, "CCSD(T) against ωB97M-V": {"on_each_member's_sign": {"agree": 3, "disagree": 0}, "on_each_pair's_order": {"agree": 3, "disagree": 0}, "mean_difference": 0.11, "mean_absolute_difference_as_percent_of_the_mean_size": 12.5, "mean_absolute_difference_in_changes_between_members_as_percent_of_their_mean_size": 19.0}}}, {"quantity": "the peak of the total cross section for ionisation by electrons, in Å²", "methods_and_checks": ["The binary-encounter-Bethe (BEB) model, on PySCF's Hartree–Fock orbitals with its threshold moved to DFT's ionisation energy, or on G₀W₀'s levels from ωB97X-D3(BJ). Both have core potentials beyond Ne. On 1 measured peak cross section of a transition metal's compound, BEB on Hartree–Fock's levels is off by 0.30 Å² (2.0%), but that is too few to judge."], "members": [{"member": "TaMe3", "note": "The triplet of TaMe3 lies too close to its singlet to be sure of its spin. In ωB97M-V, TaMe3 is a mixture of spins (⟨S²⟩ is 0.27, against 0.00 for a pure singlet), and no energy is corrected for that.", "BEB on Hartree–Fock's levels": 15.4, "BEB on G₀W₀'s levels": 17.2}, {"member": "TaMeCl2", "note": "The methods disagree on the spin of TaMeCl2: the singlet is lower in ωB97M-V, by up to 0.02 eV. The relaxed TaMeCl2 is taken as the triplet in every method.", "BEB on Hartree–Fock's levels": 13.9, "BEB on G₀W₀'s levels": 15.7}, {"member": "TaCl3", "note": "The methods disagree on the spin of TaCl3: the triplet is lower in PBE0-D3(BJ), by up to 0.03 eV. The relaxed TaCl3 is taken as the singlet in every method. In ωB97M-V, TaCl3 is a mixture of spins (⟨S²⟩ is 0.43, against 0.00 for a pure singlet), and no energy is corrected for that.", "BEB on Hartree–Fock's levels": 13.6, "BEB on G₀W₀'s levels": 15.2}], "agreement": {"BEB on G₀W₀'s levels against BEB on Hartree–Fock's levels": {"on_each_member's_sign": {"agree": 3, "disagree": 0}, "on_each_pair's_order": {"agree": 3, "disagree": 0}, "mean_difference": 1.73, "mean_absolute_difference_as_percent_of_the_mean_size": 12.1, "mean_absolute_difference_in_changes_between_members_as_percent_of_their_mean_size": 11.1}}}, {"quantity": "the mean static electronic polarisability, in Å³", "methods_and_checks": ["ωB97M-V without its VV10 term, in PySCF, with all electrons in x2c-TZVPPall and diffuse functions. The polarisability is the electronic part alone, from the dipole in small static fields. The check that follows covers only the members that are marked as within it. On 16 measured polarisabilities (of hydrides, halides, three metallocenes and OsO4), ωB97M-V is off by a mean of 0.31 Å³ (3.6%), which passes the limit of 6% that was set beforehand, as do its trends."], "members": [{"member": "TaMe3", "note": "The triplet of TaMe3 lies too close to its singlet to be sure of its spin. In ωB97M-V, TaMe3 is a mixture of spins (⟨S²⟩ is 0.27, against 0.00 for a pure singlet), and no energy is corrected for that.", "ωB97M-V": 14.7}, {"member": "TaMeCl2", "note": "The methods disagree on the spin of TaMeCl2: the singlet is lower in ωB97M-V, by up to 0.02 eV. The relaxed TaMeCl2 is taken as the triplet in every method.", "ωB97M-V": 13.0}, {"member": "TaCl3", "note": "The methods disagree on the spin of TaCl3: the triplet is lower in PBE0-D3(BJ), by up to 0.03 eV. The relaxed TaCl3 is taken as the singlet in every method. In ωB97M-V, TaCl3 is a mixture of spins (⟨S²⟩ is 0.43, against 0.00 for a pure singlet), and no energy is corrected for that.", "ωB97M-V": 13.2}]}]}